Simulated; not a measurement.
{"formula": "Y3Mg3Ir2Pd", "space_group": "P-62m", "property": "Mössbauer parameters", "of": {"nucleus": "193Ir"}, "method": {"name": "r²SCAN", "program": "dft", "known_error": "These runs use's own PAW data, which differ from the ground state's."}, "notes": ["Spin–orbit coupling is left out, which can move the gradients at and beside Ir. In our tests it moved some heavy elements' by next to nothing, and Bi's in Bi₂Se₃ by over half."], "values": {"sites": {"Ir": {"isomer_shift_mm_per_s": 2.18, "quadrupole_splitting_mm_per_s": 2.61, "Vzz_1e21_V_per_m2": 16.9, "asymmetry": 0, "Vzz_axis": "along c"}}}, "structure": {"cell": {"a": 7.364, "c": 3.981}, "sites": [["Y", "3f", 0.4168, 0, 0], ["Mg", "3g", 0.752, 0, 0.5], ["Ir", "2d", "1/3", "2/3", 0.5], ["Pd", "1a", 0, 0, 0]], "relaxed_in": "r²SCAN", "starting_structure": "a calculated one from the Open Quantum Materials Database"}, "ground_state": {"method": "r²SCAN", "program": "dft", "energy_above_hull_meV_per_atom": 0, "magnetic_order": "none"}, "notes_on_the_results": {"notes": ["The parameters are for atoms at rest. Velocities are for the γ ray of 73 keV. The splitting has the sign of eQVzz, for the ground level's tabulated quadrupole moment Q of +751 mb (Stone, IAEA, INDC(NDS)-0833, 2021).", "By Löwdin's projections in the DFT code, Ir's d orbitals hold 8.39 electrons, and dxy + dx²−y² − (dxz + dyz)/2 − dz² is +0.03, with z along the axis of Vzz. These counts move charge from anions to cations, so they compare only between sites with like neighbours, and to about 0.03 electron. A positive imbalance makes Vzz more positive, but uneven p orbitals, which aren't counted, often outweigh it.", "The isomer shift is against Ir metal, from the density at the nucleus by a straight line that is fitted to the measured shifts of 7 sites. So few sites make the known error itself unsure, and five of them are complex ions, which we calculated in salts of our own choice."]}, "run_times": {"this_property": ["r²SCAN single point with electric field gradients (9 atoms, 2,541 k-points): 65 s on 4 vCPUs (Intel Xeon).", "r²SCAN single point with electric field gradients on a coarser k-mesh as a check (9 atoms, 1,296 k-points): 59 s on 4 vCPUs (Intel Xeon).", "r²SCAN single point (9 atoms, 637 k-points): 32 s on 4 vCPUs (AMD EPYC).", "Together these used 10 vCPU-minutes."]}}